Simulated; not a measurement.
{"formula": "SrZnMnF6", "space_group": "P312", "property": "infrared spectrum", "method": {"name": "r²SCAN+U (U = 1.7 eV on Mn), from the harmonic vibrations at Γ and the Born charges, with those charges from Berry phases, and with the electronic permittivity in HSE06", "program": "dft", "known_error": "In our tests of r²SCAN on 200 measured infrared and Raman lines of 41 crystals, half of the frequencies were within 1.6% and nine in ten within 7%, soft ones worst, but no intensity was compared with a measurement; none of those tests was on a magnet."}, "notes": ["In our tests HSE06's electronic permittivity was 5% below the measured one in MnO, and 7 to 25% below PBEsol+U's in four oxides.", "By symmetry, the optical modes are 3A1, seen in Raman spectra alone; 5A2, seen in infrared spectra alone; and 8E, seen in both Raman and infrared spectra.", "Only a few kinds of bond are examined in naming a mode's motion, so it may also stretch others.", "The lines are at their harmonic, transverse frequencies. Stability away from Γ wasn't calculated. Intensities are areas, averaged over directions and for a mole of the formula as it's written. A relative one has the largest as 100, and is null where symmetry forbids the line. Brackets give the direction of the field that is absorbed. Only the main shares of the kinetic energy are given.", "The remaining notes are on the crystal's structure and ground state.", "In our tests on five chlorides and bromides, the gap in r²SCAN with a U was up to 1.5 eV too narrow. We have tested no fluoride, whose gap may be several eV too narrow.", "r²SCAN+U can choose the wrong magnetic order, or give one to a crystal that really has none."], "caution": "The crystal's structure or ground state is in some doubt; see the notes after the results.", "structure": {"cell": {"a": 5.428, "c": 5.188}, "sites": [["Sr", "1a", 0, 0, 0], ["Zn", "1d", "1/3", "2/3", 0.5], ["Mn", "1f", "2/3", "1/3", 0.5], ["F", "6l", 0.0114, 0.3654, 0.283]], "relaxed_in": "r²SCAN+U (U = 1.7 eV on Mn)", "starting_structure": "a calculated one from the Alexandria database"}, "values": {"infrared_active_lines": 13, "strongest_line_cm-1": 317, "its_intensity_km_per_mol": 1069, "total_intensity_km_per_mol": 1977, "highest_polar_longitudinal_frequency_cm-1": 463, "lines": [{"frequency_cm-1": 79, "symmetry": "A2 (∥ c)", "relative_intensity": 7, "raman_active": false, "kinetic_energy": "F 61%, Sr 26%"}, {"frequency_cm-1": 114, "symmetry": "A2 (∥ c)", "relative_intensity": 2, "raman_active": false, "kinetic_energy": "Mn 39%, Zn 34%, F 21%"}, {"frequency_cm-1": 120, "symmetry": "E (⊥ c)", "relative_intensity": 2, "raman_active": true, "kinetic_energy": "F 92%"}, {"frequency_cm-1": 138, "symmetry": "E (⊥ c)", "relative_intensity": 18, "raman_active": true, "kinetic_energy": "Sr 53%, F 43%"}, {"frequency_cm-1": 172, "symmetry": "E (⊥ c)", "relative_intensity": 7, "raman_active": true, "kinetic_energy": "F 56%, Zn 18%"}, {"frequency_cm-1": 202, "symmetry": "A1", "relative_intensity": null, "raman_active": true, "kinetic_energy": "F 100%"}, {"frequency_cm-1": 222, "symmetry": "A2 (∥ c)", "relative_intensity": 0, "raman_active": false, "kinetic_energy": "Sr 40%, F 29%, Zn 20%"}, {"frequency_cm-1": 230, "symmetry": "E (⊥ c)", "relative_intensity": 0, "raman_active": true, "kinetic_energy": "Zn 42%, Mn 38%, F 20%"}, {"frequency_cm-1": 249, "symmetry": "E (⊥ c)", "relative_intensity": 0, "raman_active": true, "kinetic_energy": "F 99%", "motion": "stretches Zn–F"}, {"frequency_cm-1": 296, "symmetry": "E (⊥ c)", "relative_intensity": 2, "raman_active": true, "kinetic_energy": "F 97%"}, {"frequency_cm-1": 317, "symmetry": "E (⊥ c)", "relative_intensity": 100, "raman_active": true, "kinetic_energy": "F 71%, Mn 18%", "motion": "stretches Mn–F and Zn–F"}, {"frequency_cm-1": 331, "symmetry": "A2 (∥ c)", "relative_intensity": 3, "raman_active": false, "kinetic_energy": "F 87%", "motion": "stretches Zn–F"}, {"frequency_cm-1": 338, "symmetry": "A2 (∥ c)", "relative_intensity": 43, "raman_active": false, "kinetic_energy": "F 66%, Mn 23%", "motion": "stretches Mn–F"}, {"frequency_cm-1": 392, "symmetry": "E (⊥ c)", "relative_intensity": 0, "raman_active": true, "kinetic_energy": "F 86%", "motion": "stretches Mn–F and Zn–F"}, {"frequency_cm-1": 397, "symmetry": "A1", "relative_intensity": null, "raman_active": true, "kinetic_energy": "F 100%", "motion": "stretches Mn–F"}, {"frequency_cm-1": 436, "symmetry": "A1", "relative_intensity": null, "raman_active": true, "kinetic_energy": "F 100%", "motion": "stretches Zn–F"}]}, "ground_state": {"method": "r²SCAN+U", "program": "dft", "energy_above_hull_meV_per_atom": 27, "magnetic_order": "ferromagnetic", "kind_of_order_is_decided_in_this_method": false}, "notes_on_the_results": {"notes": ["The Born charges, as means over directions and each element's atoms, are 2.48 for Sr, 2.16 for Zn, 2.22 for Mn and −1.14 for F. A line's dipole needn't follow from the mean Born charges, since their principal values run from −1.44 to −0.72 for F.", "The remaining notes are on the crystal's structure and ground state.", "The magnetic order is undecided, since the lowest states are too close to rank with confidence.", "The gap depends on the order: in r²SCAN+U and on the same k-points, another state, with opposed spins and no net moment, has a gap that is 0.17 eV wider."]}, "run_times": {"this_property": ["r²SCAN+U finite-difference Γ-point phonons with their ground state (9 atoms, 81 k-points, spin-polarised): 33 s on 16 vCPUs (AMD EPYC).", "r²SCAN+U single point with Berry-phase polarisation, 10 runs (9 atoms, 5×5×5 k-mesh, spin-polarised): 9 to 26 s each on 4 vCPUs (AMD EPYC), summing to 3.5 min.", "HSE06 single point (9 atoms, 3×3×3 k-mesh, spin-polarised): 16 s on 16 vCPUs (AMD EPYC).", "HSE06 DFPT permittivity and Born charges with their ground state (9 atoms, 3×3×3 k-mesh, further k-points of its own for the field's response, spin-polarised): 1.7 min on 16 vCPUs (AMD EPYC).", "Together these used 55 vCPU-minutes."]}}